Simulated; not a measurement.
{"formula": "CdUO4", "space_group": "R-3m", "property": "refractive index and optical absorption", "method": {"name": "r²SCAN by independent particles, moved to HSE06's gap, without excitons, local fields, phonons or spin–orbit coupling", "program": "dft", "known_error": "In our tests on 54 crystals with direct gaps over 1.2 eV, it missed the refractive index measured below the gap by 3% on average, while Abbe numbers were about a quarter too high, and absorption near the edge was often only half the measured."}, "notes": ["The onsets share the error of HSE06's gap. In our three tests on gaps that end in an empty f level, HSE06 without spin–orbit coupling lay 0 to 1.1 eV above the measured optical gap.", "Coordinates of k are in the reciprocal axes of the conventional cell.", "The remaining notes are on the crystal's structure and ground state.", "A real form can lie above another if it is made at high pressure or temperature. DFT can also misrank two forms, as r²SCAN puts rutile above anatase, and hcp Co above bcc.", "Where empty 5f levels set the gap, that in r²SCAN can be far narrower than a hybrid functional's, and we haven't tested it against measurement.", "With spin–orbit coupling a gap in r²SCAN is usually too narrow, so it needn't be nearer the real one than the gap without."], "caution": "Some of these results are doubtful; see the notes after them.", "values": {"refractive_index_at_long_wavelengths": 2.38, "electronic_permittivity": 5.66, "refractive_index_at_589_nm": 2.5, "refractive_index_at_589_nm_by_polarisation": {"across c": 2.51, "along c": 2.48}, "birefringence_at_long_wavelengths": 0.022, "birefringence_at_589_nm": 0.024, "abbe_number": 14, "onset_of_direct_absorption_at_1_per_μm_eV": 3.78, "onset_above_band_gap_eV": 0.25, "onset_of_direct_absorption_at_10_per_μm_eV": 3.79, "direct_absorption_at_589_nm_per_μm": 0, "efficiency_of_an_ideal_solar_cell_0.5_μm_thick_by_direct_absorption_percent": 0.3}, "structure": {"cell": {"a": 3.851, "c": 17.637}, "sites": [["Cd", "3a", 0, 0, 0], ["U", "3b", 0, 0, 0.5], ["O", "6c", 0, 0, 0.1378], ["O", "6c", 0, 0, 0.3872]], "relaxed_in": "r²SCAN", "starting_structure": "a measured one from the Crystallography Open Database"}, "ground_state": {"method": "r²SCAN", "program": "dft", "energy_above_hull_meV_per_atom": 17, "magnetic_order": "none"}, "notes_on_the_results": {"notes": ["Every transition is moved up by 1.28 eV, which makes the least direct gap 3.78 eV, as in HSE06. The band gap in HSE06 is 3.53 eV, and without phonons nothing is absorbed between the two.", "The transition across r²SCAN's least direct gap, at a point near k = (0, 0.33, 0.35), is weak: its Kane energy 2|p|²/m is 0.24 eV, as a mean over polarisations (0.36 across c and 0.00 along c). No transition at that point up to 3.0 eV higher has a mean Kane energy of 1 eV. But absorption is strong just above that gap, so the transition across the least direct gap doesn't describe the edge.", "Some polarisation reaches 1 per μm at 3.78 eV, and at 3.93 eV all of them do, a spread of 0.15 eV. By axis, it is first reached at 3.78 eV across c and 3.93 eV along c.", "Up to 11 eV, the mean ε₂, smoothed by 0.1 eV, has peaks of 8.1 at 4.2 eV, 7.8 at 5.3 eV, 6.1 at 8.3 eV and 3.8 at 10.2 eV.", "With an empty 5f shell, the real absorption can begin far under HSE06's gap. UO₃'s begins about 1 eV under it (Wei et al., Chem. Sci. 16, 6744, 2025), and uranyl salts absorb from 2.5 eV (Skrodzki et al., Sci. Rep. 8, 11629, 2018), though our HSE06 gives UO₂F₂ a gap of 5.0 eV. If p, d or f levels of uranium form a band edge, spin–orbit coupling mixes them, which can brighten a weak or forbidden transition, though not one that parity forbids, and can shrink the spread between polarisations. r²SCAN misplaces the f levels of uranium, so the transitions from or to them are unreliable.", "Spin–orbit coupling, which is left out, narrows the least direct gap by 0.24 eV, and may move the onsets by as much.", "The remaining notes are on the crystal's structure and ground state.", "The crystal lies 17 meV per atom above another structure of this formula, a measured one (COD 1539975) in space group Cmmm."]}, "run_times": {"this_property": ["HSE06 single point with band energies (6 atoms, 108 k-points, bands at 5 k-points): 32 s on 16 vCPUs (AMD EPYC).", "r²SCAN single point with independent-particle optics (6 atoms, 242 k-points, 121-point k-mesh for the optics, 59 bands, k·p interpolation between the k-points): 37 s on 4 vCPUs (AMD EPYC).", "r²SCAN single point with independent-particle optics (6 atoms, 242 k-points, 1 k-point for the optics, 22 empty bands): 9 s on 4 vCPUs (AMD EPYC).", "Together these used 12 vCPU-minutes."]}}